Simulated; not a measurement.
{"formula": "FePt3", "space_group": "Pm-3m", "property": "vacancy", "of": {"defect": "Pt vacancy", "ends_as": "Fe on Pt's site, 4.7 Å from a vacancy of Fe", "charge": 0}, "method": {"name": "r²SCAN supercell, relaxed in a fixed cell", "program": "dft", "known_error": "In 25 pure metals the vacancy's energy was 0.3 eV from the measured one on average and up to 1.1 eV off; no alloy or metallic compound was checked, and of magnetic compounds only two oxides, whose O vacancies were 0.3 and 0.9 eV too high."}, "notes": ["It is in an antiferromagnetic supercell of 64 atoms that repeats every 11.0 Å.", "In the compound the chemical potential of Pt is at most its element's, and wherever it is lower, the vacancy costs less by as much.", "The values leave out spin–orbit coupling.", "The remaining notes are on the crystal's structure and ground state.", "A non-collinear magnetic order, of which none was calculated, may be lower.", "r²SCAN can give a metal moments that are too large, or that the real one lacks, and can choose the wrong order."], "caution": "The crystal's structure or ground state is in some doubt; see the notes after the results.", "structure": {"cell": {"a": 3.884}, "sites": [["Fe", "1a", 0, 0, 0], ["Pt", "3c", 0, 0.5, 0.5]], "relaxed_in": "r²SCAN", "starting_structure": "a measured one from the Crystallography Open Database"}, "values": {"formation_energy_with_its_atom_put_in_its_element_eV": 1.47, "the_same_with_no_atom_moved_eV": 1.76, "element_as": "fcc Pt (space group Fm-3m)", "change_of_net_moment_muB": null}, "ground_state": {"method": "r²SCAN", "program": "dft", "energy_above_hull_meV_per_atom": 0, "magnetic_order": "antiferromagnetic"}, "notes_on_the_results": {"notes": ["A magnetic order or a slight distortion makes its Pt atoms unlike, and this is the cheapest that was calculated.", "Relaxing moves the nearest atoms: 8 Pt by 0.06 Å inwards; 4 Fe by 0.01 Å outwards. One Fe atom moves into the empty site and leaves its own, so the defect is an antisite, 4.7 Å from a vacancy of Fe. The distances that shorten by 0.4 Å or more, to under 3.6 Å, are 2 Fe–Pt from 4.77 to 2.68 Å, 2 Fe–Pt from 6.10 to 2.68 Å, 2 Fe–Pt from 7.24 to 2.69 Å, 1 Fe–Fe from 3.85 to 2.76 Å, 2 Fe–Fe from 5.48 to 2.77 Å and 1 Fe–Fe from 6.73 to 2.77 Å.", "It has a net moment of 9.07 μB. A state with another net moment lies within 0.01 eV of this one, so its moment is unsure.", "The final run's finer k-points lowered the vacancy's energy by 0.08 eV, which is included. A learned potential (PET-OMat) gave DFT its first guesses, and found no other low minimum by pushing the atoms around this vacancy. The potential also relaxed nearby atoms of other elements into the empty site. Only its lowest result was a further starting structure for DFT, with one Fe moved in from 4.7 Å away, though the nearest Fe lies at 2.8 Å. That led to the lowest form. A form with the site still empty could persist behind a barrier, which wasn't calculated. Such a starting structure might lower another site too. Such a search can miss a still lower form. Also relaxed: Pt from its first guess, 0.01 eV higher (its largest move is Pt's 0.07 Å); another Pt, 0.12 eV higher (its largest move is Pt's 0.08 Å).", "The remaining notes are on the crystal's structure and ground state.", "Learned potentials relaxed some other structures of this formula and put them higher, and DFT didn't calculate them, so one may still be lower.", "In its magnetic order, a distortion strains the crystal by up to 0.8%, which is averaged out in the structure that is given."]}, "run_times": {"this_property": ["The learned potential PET-OMat, relaxations of a supercell with a vacancy (63 atoms, 2 defect positions): 25 s on 16 vCPUs (Intel Xeon).", "r²SCAN relaxation in a fixed cell, 5 runs (16 k-points, spin-polarised, 4 steps): from 74 s to 4.2 min (both of those: 63 atoms) on 16 vCPUs, summing to 12 min.", "r²SCAN single point, 6 runs (spin-polarised): from 12 s (8 atoms, 1,152 k-points) to 23 min (63 atoms, 144 k-points) on 16 vCPUs, summing to 34 min.", "r²SCAN single point, 3 runs (spin-polarised): from 10 s (8 atoms, 128 k-points) to 14 min (63 atoms, 16 k-points) on 4 vCPUs, summing to 19 min.", "Together these used 14 vCPU-hours.", "Its runs, timed or not, include those on the perfect crystal, but not any shared ones behind its element's energy.", "Besides those, the learned potential PET-OMat, relaxations with an atom of another element moved into the empty site: 6 min on 16 vCPUs (AMD EPYC), for 64 vacancies at once."]}}